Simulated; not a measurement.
{"formula": "Th5AsS4", "space_group": "Immm", "property": "orbital make-up of the electronic states", "method": {"name": "r²SCAN, with Löwdin's projections of the states", "program": "our DFT code", "known_error": "In our tests on 61 crystals, our DFT code and VASP agreed within 0.05 eV on a centre and 1 point on a share nine times in ten, but another choice of orbitals often changes a share by 10 to 60% of itself, and typically moves a centre by 0.1 eV, or by 0.3 for an early metal's d and 0.7 for a metal's p."}, "notes": ["Our DFT code projects the states on free atoms' orbitals, made orthogonal by Löwdin's method, and our own script averages over energy, so counts and shares are approximate.", "A shell's centre is the mean energy of the middle 80% of its filled states, over all its element's atoms, and its marks are the means around their 10% and 90% points. Its count includes its share of the bonds, so a formally empty shell has one too.", "Energies are from the Fermi level, and states are counted down to −12 eV, or −17 for Th 6d, As 4s, As 4p and S 3p. A shell may have gaps between its marks, so its centre is a mean and needn't be a level. Weight in a distant band can pull a mark far out, and the centre too.", "Densities of states are of both spins, and are converged to about 5%, except beside narrow peaks and in dips. Those at the Fermi level are averaged over about 0.1 eV, so beside a steep edge they take in its tail.", "The rest of the states lies in shells that aren't named, such as most elements' outer s, or in no orbital, as between the atoms. Most metals' empty p shells aren't projected on, so their neighbours' counts and shares take in part of that weight.", "The d shell of Th is wide enough to take in part of the neighbours' states, so its weight in the filled states and at the Fermi level can be too high.", "The f shell of Th is empty in the free atom, so its count is mixed in from other states, and its weight in the filled states and at the Fermi level depends much on the projection.", "These states are calculated without spin–orbit coupling, which would split Th 5f and Th 6d."], "values": {"filled_shells": {"Th 6d": {"electrons_per_atom": 2.7, "centre_eV": null, "lower_mark_eV": null, "upper_mark_eV": -0.4}, "Th 5f": {"electrons_per_atom": 0.6, "centre_eV": -1.98, "lower_mark_eV": -5.5, "upper_mark_eV": -0.2}, "As 4s": {"electrons_per_atom": 1.3, "centre_eV": -11.2, "lower_mark_eV": -11.6, "upper_mark_eV": -10.3}, "As 4p": {"electrons_per_atom": 3.5, "centre_eV": -3.41, "lower_mark_eV": -4.7, "upper_mark_eV": -2.4}, "S 3p": {"electrons_per_atom": 4.3, "centre_eV": -5.35, "lower_mark_eV": -6.4, "upper_mark_eV": -4.4}}, "states_at_the_fermi_level_per_eV_per_atom": 0.62, "mean_states_per_eV_per_atom_in_ranges_from_the_fermi_level": {"−1.5 to 0 eV": 0.47, "−0.3 to 0 eV": 0.57, "0 to 0.3 eV": 0.64, "0 to 1.5 eV": 1.26}, "shares_at_the_fermi_level_percent": {"Th 6d": 55, "Th 5f": 34, "S 3p": 3, "As 4p": 1, "the rest": 7}, "states_at_the_fermi_level_per_eV_per_atom_of_its_element": {"Th 6d": 0.68, "Th 5f": 0.43, "As 4s": 0.001, "As 4p": 0.072, "S 3p": 0.04}}, "structure": {"cell": {"a": 4.102, "b": 5.787, "c": 20.378}, "sites": [["Th", "2a", 0, 0, 0], ["Th", "4i", 0, 0, 0.1995], ["Th", "4i", 0, 0, 0.3961], ["As", "2d", 0.5, 0, 0.5], ["S", "4j", 0.5, 0, 0.0998], ["S", "4j", 0.5, 0, 0.2973]], "relaxed_in": "r²SCAN", "starting_structure": "a calculated one from the Alexandria database"}, "ground_state": {"method": "r²SCAN", "program": "our DFT code", "energy_above_hull_meV_per_atom": 9, "magnetic_order": "none"}, "notes_on_the_results": {"notes": ["Part of Th 6d lies far down, among the s bands, which pull its lower mark down to −9.7 eV, and can pull its centre too, which comes out at −3.43 eV, so neither is given as a value.", "Within 1.5 eV of the Fermi level the density of states, per eV and atom and averaged over about 0.1 eV, is highest (2.71) at the upper end of that range. Within 1.5 eV of the Fermi level it is lowest (0.28) at the lower end of that range."]}, "run_times": {"this_property": ["Our DFT code, r²SCAN single point with density of states (10 atoms, 9×9×9 k-mesh, 16×16×16 k-mesh for the density of states): 1.7 min on 16 vCPUs (Intel Xeon)."]}}